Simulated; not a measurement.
{"formula": "Mg2FeO4", "space_group": "Fd-3m", "property": "optical response and colour of a metal", "method": {"name": "r²SCAN+U (U = 2.5 eV on Fe)", "program": "dft", "known_error": "In our tests on 21 metals, its reflectance near 633 nm missed the measured one by 4 percentage points in the median, but by 19 to 28 in copper, TiN and AuAl₂, and in an earlier test by 38 in VN."}, "notes": ["The spectrum is that of independent particles, without local fields or spin–orbit coupling. The free electrons' damping isn't calculated, but taken as 0.1 eV. The transitions between bands are smeared by 0.1 eV, and their lifetimes, which would smooth peaks and dips, are left out.", "A reflectance is a flat surface's at normal incidence, and the colour is that of its mirror reflection in daylight. They and ε are means over polarisations. The film is free-standing and has that mean ε, and the sunlight is AM1.5G. The sphere is far smaller than the wavelength, and a value for a range is a mean over photon energy. The dip is the lowest clear local minimum from 390 to 750 nm, and its place is only rough.", "These are the figures of the magnetic order that is given, and can change much with that order. The plasma energy and colour can be far off if the moments are false.", "The lowest plasmon is taken as the first energy at which ε₁ rises through zero with an ε₂ under 2, or under 5 if that zero is sharp. The strongest peak of energy loss can lie far higher.", "The remaining notes are on the crystal's structure and ground state.", "r²SCAN+U can choose the wrong magnetic order, or give one to a crystal that really has none."], "caution": "The crystal's structure or ground state is in some doubt; see the notes after the results.", "structure": {"origin_choice": 2, "cell": {"a": 8.358}, "sites": [["Mg", "16c", 0, 0, 0], ["Fe", "8b", 0.375, 0.375, 0.375], ["O", "32e", 0.247, 0.247, 0.247]], "relaxed_in": "r²SCAN+U (U = 2.5 eV on Fe)", "starting_structure": "a calculated one from the Alexandria database"}, "values": {"unscreened_plasma_energy_of_free_electrons_eV": 1.84, "lowest_plasmon_eV": 1.94, "interband_onset_eV": null, "width_of_clear_window_above_plasmon_eV": 1.88, "reflectance_percent": {"450 nm": 6, "550 nm": 1, "633 nm": 20, "650 nm": 45}, "permittivity_at_633_nm": {"ε1": 0.1, "ε2": 0.2}, "dip_in_reflectance": {"wavelength_nm": 570, "reflectance_percent": 0}, "interband_ε2": {"0.5 eV": 13, "0.75 eV": 10, "1 eV": 8.2, "1.25 eV": 4.7, "1.5 eV": 1.8, "2 eV": 0.14, "3 eV": 0.53, "5 eV": 1.4}, "colour_CIELAB": {"L*": 21, "a*": 48, "b*": -12, "C*": 49}, "sunlight_absorbed_by_an_opaque_piece_percent": 60, "daylight_through_a_10_nm_film_percent": 98, "absorption_of_a_small_sphere_in_water_um2_per_um3": {"400 to 700 nm": 3.1, "700 to 1350 nm": 39}, "mean_interband_ε2_from_800_to_2500_nm": 7.3}, "ground_state": {"method": "r²SCAN+U", "program": "dft", "energy_above_hull_meV_per_atom": 147, "magnetic_order": "ferromagnetic"}, "notes_on_the_results": {"notes": ["With the transitions between bands, the lowest plasmon lies at 1.94 eV, where the mean ε₁ rises through zero and ε₂, with the free electrons' part, is 0.22.", "Up to 8 eV, the mean ε₂ of the transitions between bands has local peaks of 0.57 at 3.0 eV, 4.5 at 4.5 eV and 3.4 at 6.1 eV. It is already over 1 at 0.3 eV, the lowest energy that is looked at, so no onset is given. But it falls under 1 higher up. Counting only energies below 5 eV, it stays there longest from 1.63 eV, and that stretch ends at 3.82 eV. It stays under 1 from the plasmon up to 3.82 eV, which is a clear window of 1.88 eV.", "Between 0.5 and 5 eV, a small sphere of it in water absorbs with its most prominent peak at 1.54 eV, where its cross-section for each volume is 93 μm² per μm³ and ε is −3.0 + 1.6i. The sphere's plasmon needs ε₁ near −3.5 and a small ε₂.", "The remaining notes are on the crystal's structure and ground state.", "Another structure of this formula, one from Alexandria in space group Cmmm, lies 83 meV per atom below the crystal.", "The Fe ions lie on a symmetry axis and, by a rough count from the net moment, may have their d level partly filled. Uniform strains that split it led to no clearly lower state, but no run started from a Jahn–Teller distortion that alternates from ion to ion. So r²SCAN+U could have missed a gap that needs such a distortion, or an order of the orbitals or charges.", "The crystal comes out as a metal with its U, which suits insulators: a U favours moments, and an order of charges or orbitals that would open a gap can be missed."]}, "run_times": {"this_property": ["r²SCAN+U single point with independent-particle optics (14 atoms, 9×9×9 k-mesh, 126 bands, k·p interpolation between the k-points, spin-polarised): 93 s on 4 vCPUs (Intel Xeon)."]}}